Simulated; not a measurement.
{"series": "A metal's adatom takes a ligand from the terrace and desorbs (the metal and its face: Pt on Pt(111); the atoms of that element that it already has: 3; its other ligands, which are O atoms: 0; the atoms of that element on the cell's terrace: 1)", "what_changes": "the element that it takes", "about": "These values are gathered from the members' own records, and the series may have further members that aren't given here. A pair of members is compared in the methods that have both. The methods disagree on it if two put it in opposite orders, each by more than any stated margin, and it's otherwise too close to tell if one is within that margin. Signs are counted likewise. A percentage is null where the mean size is within the margin. Agreement between methods doesn't show that they're right.", "quantities": [{"quantity": "the barrier to the ligand's uptake, from the lowest earlier minimum, in eV", "methods_and_checks": ["Plane-wave PAW DFT on slabs in the DFT code, with no zero-point terms. A learned potential proposed the structures, r²SCAN+rVV10 converged them, and any other method is a single point on those. This sort of step hasn't been checked against measurements. In a related check of 14 measured bonds of H, O, Cl and I atoms to metals, r²SCAN+rVV10 overbound by a mean 12% (28% in the four with a halogen), where RPBE erred by 5%. RPBE has no dispersion term, so can put a state that dispersion binds, as it does a large adsorbed molecule, far too high. The methods' agreement is therefore also counted without it. Each member's path starts from just one arrangement. So a difference of several tenths of an eV, or as much as a barrier itself, may only reflect the side from which the ligand comes, or a missed path."], "members": [{"member": "F", "note": "Its own record lists a doubt. ", "r²SCAN+rVV10": 0.61, "rev-vdW-DF2": 0.62, "RPBE": 0.7}, {"member": "Cl", "note": "Its own record lists a doubt.", "r²SCAN+rVV10": 0.56, "rev-vdW-DF2": 0.48, "RPBE": 0.56}], "agreement": {"margin": 0.03, "all methods but RPBE": {"on_each_member's_sign": {"agree": 2, "disagree": 0}, "on_each_pair's_order": {"agree": 1, "disagree": 0}}, "all methods": {"on_each_member's_sign": {"agree": 2, "disagree": 0}, "on_each_pair's_order": {"agree": 1, "disagree": 0}}, "rev-vdW-DF2 against r²SCAN+rVV10": {"on_each_member's_sign": {"agree": 2, "disagree": 0}, "on_each_pair's_order": {"agree": 1, "disagree": 0}, "mean_difference": -0.035, "mean_absolute_difference_as_percent_of_the_mean_size": 7.7, "mean_absolute_difference_in_changes_between_members_as_percent_of_their_mean_size": 180.0}, "RPBE against r²SCAN+rVV10": {"on_each_member's_sign": {"agree": 2, "disagree": 0}, "on_each_pair's_order": {"agree": 1, "disagree": 0}, "mean_difference": 0.045, "mean_absolute_difference_as_percent_of_the_mean_size": 7.7, "mean_absolute_difference_in_changes_between_members_as_percent_of_their_mean_size": 180.0}}}, {"quantity": "the reaction energy of the ligand's uptake, to the lowest adsorbed product found, in eV", "methods_and_checks": ["Plane-wave PAW DFT on slabs in the DFT code, with no zero-point terms. A learned potential proposed the structures, r²SCAN+rVV10 converged them, and any other method is a single point on those. This sort of step hasn't been checked against measurements. In a related check of 14 measured bonds of H, O, Cl and I atoms to metals, r²SCAN+rVV10 overbound by a mean 12% (28% in the four with a halogen), where RPBE erred by 5%. RPBE has no dispersion term, so can put a state that dispersion binds, as it does a large adsorbed molecule, far too high. The methods' agreement is therefore also counted without it."], "members": [{"member": "F", "note": "Its own record lists a doubt.", "r²SCAN+rVV10": -0.11, "rev-vdW-DF2": -0.06, "RPBE": -0.01}, {"member": "Cl", "note": "Its own record lists a doubt.", "r²SCAN+rVV10": 0.01, "rev-vdW-DF2": -0.04, "RPBE": 0.19}], "agreement": {"margin": 0.03, "all methods but RPBE": {"on_each_member's_sign": {"agree": 1, "disagree": 0, "too_close_to_tell": 1}, "on_each_pair's_order": {"agree": 0, "disagree": 0, "too_close_to_tell": 1}}, "all methods": {"on_each_member's_sign": {"agree": 0, "disagree": 1, "too_close_to_tell": 1}, "on_each_pair's_order": {"agree": 0, "disagree": 0, "too_close_to_tell": 1}}, "rev-vdW-DF2 against r²SCAN+rVV10": {"on_each_member's_sign": {"agree": 1, "disagree": 0, "too_close_to_tell": 1}, "on_each_pair's_order": {"agree": 0, "disagree": 0, "too_close_to_tell": 1}, "mean_difference": 0.0, "mean_absolute_difference_as_percent_of_the_mean_size": 83.3, "mean_absolute_difference_in_changes_between_members_as_percent_of_their_mean_size": 83.3}, "RPBE against r²SCAN+rVV10": {"on_each_member's_sign": {"agree": 0, "disagree": 0, "too_close_to_tell": 2}, "on_each_pair's_order": {"agree": 1, "disagree": 0}, "mean_difference": 0.14, "mean_absolute_difference_as_percent_of_the_mean_size": 233.3, "mean_absolute_difference_in_changes_between_members_as_percent_of_their_mean_size": 66.7}}}, {"quantity": "the desorption energy of the lowest adsorbed product found, in eV", "methods_and_checks": ["Plane-wave PAW DFT on slabs in the DFT code, with no zero-point terms. A learned potential proposed the structures, r²SCAN+rVV10 converged them, and any other method is a single point on those. This sort of step hasn't been checked against measurements. In a related check of 14 measured bonds of H, O, Cl and I atoms to metals, r²SCAN+rVV10 overbound by a mean 12% (28% in the four with a halogen), where RPBE erred by 5%. RPBE has no dispersion term, so can put a state that dispersion binds, as it does a large adsorbed molecule, far too high. The methods' agreement is therefore also counted without it."], "members": [{"member": "F", "note": "Its own record lists a doubt.", "r²SCAN+rVV10": 3.23, "rev-vdW-DF2": 2.62, "RPBE": 1.31}, {"member": "Cl", "note": "Its own record lists a doubt.", "r²SCAN+rVV10": 4.95, "rev-vdW-DF2": 4.24, "RPBE": 2.14}], "agreement": {"margin": 0.03, "all methods but RPBE": {"on_each_member's_sign": {"agree": 2, "disagree": 0}, "on_each_pair's_order": {"agree": 1, "disagree": 0}}, "all methods": {"on_each_member's_sign": {"agree": 2, "disagree": 0}, "on_each_pair's_order": {"agree": 1, "disagree": 0}}, "rev-vdW-DF2 against r²SCAN+rVV10": {"on_each_member's_sign": {"agree": 2, "disagree": 0}, "on_each_pair's_order": {"agree": 1, "disagree": 0}, "mean_difference": -0.66, "mean_absolute_difference_as_percent_of_the_mean_size": 16.1, "mean_absolute_difference_in_changes_between_members_as_percent_of_their_mean_size": 5.8}, "RPBE against r²SCAN+rVV10": {"on_each_member's_sign": {"agree": 2, "disagree": 0}, "on_each_pair's_order": {"agree": 1, "disagree": 0}, "mean_difference": -2.37, "mean_absolute_difference_as_percent_of_the_mean_size": 57.8, "mean_absolute_difference_in_changes_between_members_as_percent_of_their_mean_size": 51.7}}}, {"quantity": "the reaction energy, to the product in the gas, in eV", "methods_and_checks": ["Plane-wave PAW DFT on slabs in the DFT code, with no zero-point terms. A learned potential proposed the structures, r²SCAN+rVV10 converged them, and any other method is a single point on those. This sort of step hasn't been checked against measurements. In a related check of 14 measured bonds of H, O, Cl and I atoms to metals, r²SCAN+rVV10 overbound by a mean 12% (28% in the four with a halogen), where RPBE erred by 5%. RPBE has no dispersion term, so can put a state that dispersion binds, as it does a large adsorbed molecule, far too high. The methods' agreement is therefore also counted without it."], "members": [{"member": "F", "note": "Its own record lists a doubt.", "r²SCAN+rVV10": 3.12, "rev-vdW-DF2": 2.56, "RPBE": 1.31}, {"member": "Cl", "note": "Its own record lists a doubt.", "r²SCAN+rVV10": 4.96, "rev-vdW-DF2": 4.2, "RPBE": 2.34}], "agreement": {"margin": 0.03, "all methods but RPBE": {"on_each_member's_sign": {"agree": 2, "disagree": 0}, "on_each_pair's_order": {"agree": 1, "disagree": 0}}, "all methods": {"on_each_member's_sign": {"agree": 2, "disagree": 0}, "on_each_pair's_order": {"agree": 1, "disagree": 0}}, "rev-vdW-DF2 against r²SCAN+rVV10": {"on_each_member's_sign": {"agree": 2, "disagree": 0}, "on_each_pair's_order": {"agree": 1, "disagree": 0}, "mean_difference": -0.66, "mean_absolute_difference_as_percent_of_the_mean_size": 16.3, "mean_absolute_difference_in_changes_between_members_as_percent_of_their_mean_size": 10.9}, "RPBE against r²SCAN+rVV10": {"on_each_member's_sign": {"agree": 2, "disagree": 0}, "on_each_pair's_order": {"agree": 1, "disagree": 0}, "mean_difference": -2.21, "mean_absolute_difference_as_percent_of_the_mean_size": 54.8, "mean_absolute_difference_in_changes_between_members_as_percent_of_their_mean_size": 44.0}}}]}